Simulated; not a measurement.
{"formula": "MnNb3O8", "space_group": "Cm", "property": "orbital make-up of the electronic states", "method": {"name": "r²SCAN+U (U = 1.7 eV on Mn), with Löwdin's projections of the states", "program": "our DFT code", "known_error": "In our tests on eleven compounds of Cr to Ni, VASP's U, which acts on other orbitals than our DFT code's, gave the d states 1 to 9 points more of the valence edge, in one made the lowest empty state another band's, and moved the d states' centre up by up to 0.4 eV and the anion's p down by up to 0.6 in the five where those were compared, while another choice of orbitals often changes a share by 10 to 60% of itself."}, "notes": ["Our DFT code projects the states on free atoms' orbitals, made orthogonal by Löwdin's method, and our own script averages over energy, so counts and shares are approximate.", "A shell's centre is the mean energy of the middle 80% of its filled states, over all its element's atoms, and its marks are the means around their 10% and 90% points. Its count includes its share of the bonds, so a formally empty shell has one too.", "What a shell has below the lowest energy that is counted, as in the 2s bands of N, O and F, is left out, so its count can be short.", "Energies are from the valence-band top, and states are counted down to −12 eV. A shell may have gaps between its marks, so its centre is a mean and needn't be a level. Weight in a distant band can pull a mark far out, and the centre too.", "The U lowers the filled states of the shell that it acts on and raises the empty ones, so these figures depend on its size.", "The shares of the highest filled and the lowest empty state are means over any states that are degenerate with them. Those within 0.3 eV can differ, since a flatter band nearby can outweigh that state.", "The rest of the states lies in shells that aren't named, such as most elements' outer s, or in no orbital, as between the atoms. Most metals' empty p shells aren't projected on, so their neighbours' counts and shares take in part of that weight.", "The remaining notes are on the crystal's structure and ground state.", "In our tests on oxides, the gap in r²SCAN with a U missed measured ones by 0.5 eV on average, and was about as often too wide as too narrow.", "r²SCAN+U can choose the wrong magnetic order, or give one to a crystal that really has none."], "caution": "The crystal's structure or ground state is in some doubt; see the notes after the results.", "structure": {"cell": {"a": 12.959, "b": 3.888, "c": 6.83, "beta": 106.57}, "sites": [["Mn", "2a", 0, 0, 0], ["Nb", "2a", 0.092, 0, 0.5745], ["Nb", "2a", 0.2941, 0, 0.0064], ["Nb", "2a", 0.3884, 0, 0.5887], ["O", "2a", 0.0627, 0, 0.3051], ["O", "2a", 0.144, 0, 0.9163], ["O", "2a", 0.2479, 0, 0.6469], ["O", "2a", 0.3306, 0, 0.2995], ["O", "2a", 0.4349, 0, 0.9142], ["O", "2a", 0.5534, 0, 0.6014], ["O", "2a", 0.8178, 0, 0.001], ["O", "2a", 0.9339, 0, 0.6187]], "relaxed_in": "r²SCAN+U (U = 1.7 eV on Mn)", "starting_structure": "a calculated one from the Alexandria database"}, "values": {"filled_shells": {"Mn 3d": {"electrons_per_atom": 5.1, "centre_eV": -3.94, "lower_mark_eV": -6.6, "upper_mark_eV": -2.1}, "Nb 4d": {"electrons_per_atom": 2.6, "centre_eV": -6.46, "lower_mark_eV": -8.2, "upper_mark_eV": -1.8}, "O 2p": {"electrons_per_atom": 4.9, "centre_eV": -5.66, "lower_mark_eV": -7.9, "upper_mark_eV": -3.8}}, "shares_within_0.3_eV_of_the_valence_band_top_percent": {"Nb 4d": 84, "O 2p": 11, "the rest": 5}, "shares_within_0.3_eV_of_the_conduction_band_bottom_percent": {"Nb 4d": 86, "O 2p": 11, "Mn 3d": 1, "the rest": 3}, "shares_of_the_highest_filled_state_percent": {"Nb 4d": 88, "O 2p": 9, "the rest": 3}, "shares_of_the_lowest_empty_state_percent": {"Nb 4d": 90, "O 2p": 7, "Mn 3d": 1, "the rest": 1}, "other_spins_edge_below_the_valence_band_top_eV": 1.97, "other_spins_edge_above_the_conduction_band_bottom_eV": 0.07, "top_and_bottom_have_opposite_spins": true}, "ground_state": {"method": "r²SCAN+U", "program": "our DFT code", "energy_above_hull_meV_per_atom": 60, "magnetic_order": "ferrimagnetic", "kind_of_order_is_decided_in_this_method": false}, "notes_on_the_results": {"notes": ["The remaining notes are on the crystal's structure and ground state.", "The magnetic order is undecided, since the lowest states are too close to rank with confidence.", "The electrons with a U may settle in several states, and this is the lowest that a search found in this cell."]}, "run_times": {"this_property": ["Our DFT code, r²SCAN+U single point with density of states (24 atoms, 180 k-points, 648-point k-mesh for the density of states, spin-polarised): 11 min on 16 vCPUs (AMD EPYC).", "Our DFT code, r²SCAN+U single point with density of states (24 atoms, 576 k-points, 648-point k-mesh for the density of states, spin-polarised): 11 min on 32 vCPUs (AMD EPYC).", "Together these used 8.8 vCPU-hours."]}}